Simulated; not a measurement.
{"formula": "K2SrFeO4", "space_group": "I-4", "property": "Bader charges", "method": {"name": "r²SCAN+U (U = 2.5 eV on Fe), with Bader's analysis of the density", "program": "our DFT code", "known_error": "In our tests on over 100 crystals, our DFT code's and VASP's mean charges of an element differed by 0.01 e in the median, and by about 0.3 e at most, in perchlorates, where our DFT code's match a calculation with all the electrons."}, "notes": ["A Bader charge is not an oxidation state: in a salt it's usually smaller, and in an alloy it also counts how the atoms share the space.", "Our own script averages the atoms' charges, and gives any maximum of the density on a bond between two like atoms of a non-metal or metalloid to those atoms.", "The remaining notes are on the crystal's structure and ground state.", "In our tests on oxides, the gap in r²SCAN with a U missed measured ones by 0.5 eV on average, and was about as often too wide as too narrow.", "r²SCAN+U can choose the wrong magnetic order, or give one to a crystal that really has none."], "values": {"mean_charges_e": {"K": 0.83, "Sr": 1.59, "Fe": 1.78, "O": -1.26}, "mean_basin_volumes_Å3": {"K": 19.3, "Sr": 18.5, "Fe": 10.0, "O": 17.7}}, "structure": {"cell": {"a": 6.104, "c": 7.405}, "sites": [["K", "2a", 0, 0, 0], ["K", "2c", 0, 0.5, 0.25], ["Sr", "2b", 0, 0, 0.5], ["Fe", "2d", 0, 0.5, 0.75], ["O", "8g", 0.1774, 0.2909, 0.6603]], "relaxed_in": "r²SCAN+U (U = 2.5 eV on Fe)", "starting_structure": "a calculated one from the Alexandria database"}, "ground_state": {"method": "r²SCAN+U", "program": "our DFT code", "energy_above_hull_meV_per_atom": 66, "magnetic_order": "antiferromagnetic"}, "run_times": {"this_property": ["Our DFT code, r²SCAN+U single point with Bader charges (32 atoms, 72 k-points, spin-polarised): 68 s on 16 vCPUs (Intel Xeon)."]}}